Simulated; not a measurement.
{"title": "The residual resistivity of Mo3Si (A15) with O between the sites, 6.2 for each 100 of all its sites", "composition, at.%": {"Si": 23.5, "Mo": 70.6, "O": 5.9}, "the perfect crystal": "Mo3Si (A15), Pm-3n (223)", "series": ["The residual resistivity of Mo3Si (A15) with O between the sites", "The residual resistivity of Mo3Si (A15) with defects, about 6 for each 100 of all the crystal's sites", "The residual resistivity of conductors with O between the sites, about 6 for each 100 of all the crystal's sites"], "method": "The Kubo–Greenwood formula, summed by our own script on the levels and velocities of plane-wave PAW DFT in VASP 6.6.1, in r²SCAN, PBEsol and LDA, all on structures that PBEsol relaxed at 520 eV on 2×2×2 k-points. Each method has one self-consistent run on each cell, on 8 other inequivalent k-points, at 400 eV, with a Gaussian smearing of 0.1 eV and the PBE PAW datasets O, Si and Mo. The runs have no spin, and no moments were tried. A periodic cell conducts perfectly by itself, so each one's conductivity, as a mean over directions, was summed with an added scattering rate η of 0.1 to 0.5 eV (a Lorentzian's half width), and fitted to 1/(ρ + aη) + cη. The result is the cells' mean ρ, and the extrapolation is our own. The atoms are at rest, so it leaves out phonons, as well as grain boundaries, surfaces, spin–orbit coupling and localisation beyond the cell.", "structures found by": "Three supercells of different shapes each had 48 Si and 144 Mo sites. In each, 12 O atoms were put at random, but at least 2.45 Å apart, on images of one place. That place is the lowest that the learned potential PET-MAD found for a lone one, by relaxing it from 6 holes and points between neighbours. Each cell was shaken and relaxed on PET-MAD, and PBEsol then relaxed its atoms and its cell. The disorder is frozen in, and wasn't annealed. We didn't calculate whether the crystal would hold so much, or would hold it in this form, so a real film may instead have other defects, clusters or a second phase.", "our tests": "We compared about 680 of our results with about 3 defects for each 100 sites, in PBEsol, with the dilute limit by another method and program, which they needn't match exactly. In hosts with ample carriers, about 530 defects with no spin gave a median of 0.99 times that limit, with four fifths between 0.78 and 1.22 times, and all between 0.3 and 2.5. Another 70 weak scatterers, whose limit is under 5 µΩ·cm, gave 0.8 to 2.3 times, and 34 that were run with spin 0.2 to 1.9. In semimetals and other hosts with few carriers, 46 gave 0.1 to 3.3 times. That leaves out the cases that we call unresolved and ten whose guests lay in another place, and no larger amount was compared. The functionals share these errors, so their spread is no bound on them.", "lab check": "This method narrowly passed its lab check on crystals. r²SCAN (or PBEsol, for three with moments) was off by a factor of 1.32 on average, where our limit for passing is 1.35, against the measured residual resistivities of 21 crystals with 2 to 26% of vacancies or solutes. It gave 0.6 to 1.3 times the measured value, but 3.5 times for one nitride whose perfect crystal is unstable. It put in the right order all ten pairs that differ only in amount, and whose measured values differ by over 20%. None had interstitials or exchanged atoms, and none was of NiAl, TiN, Ru, Mo, Rh or Ir.", "doubts": ["Some of these results are doubtful; see the notes after them."], "results": {"r²SCAN": {"the same from each cell alone, µΩ·cm": [74.7, 72.0, 67.5], "the same from η of 0.2 to 0.6 eV, µΩ·cm": 73.4, "the same for the perfect crystal, which should give zero, µΩ·cm": 2.9, "states at the Fermi level, per eV and atom": 0.47, "the perfect crystal's states there": 0.41}, "PBEsol": {"the same from each cell alone, µΩ·cm": [75.4, 66.6], "the same from η of 0.2 to 0.6 eV, µΩ·cm": 73.2, "the same for the perfect crystal, which should give zero, µΩ·cm": 3.2, "states at the Fermi level, per eV and atom": 0.5, "the perfect crystal's states there": 0.43}, "LDA": {"the same from each cell alone, µΩ·cm": [74.9, 66.0], "the same from η of 0.2 to 0.6 eV, µΩ·cm": 72.6, "the same for the perfect crystal, which should give zero, µΩ·cm": 3.2, "states at the Fermi level, per eV and atom": 0.5, "the perfect crystal's states there": 0.43}}, "the methods' range, as % of their mean": 1, "the resistivity over the number of defects for each 100 of all the sites, µΩ·cm": {"r²SCAN": 11, "PBEsol": 11, "LDA": 11}, "the relaxed cells, in PBEsol": {"density, g/cm³": 8.95, "the perfect crystal's density, g/cm³": 9.2, "swelling over the perfect crystal with as many sites, % by volume (unsure by 0.5 points or more)": 4.0, "a guest's mean number of host atoms within 1.25 times its distance from the second nearest": {"Si": 1.0, "Mo": 3.5}, "the largest principal strain of any cell against the perfect crystal, at equal volumes, % (unsure by up to 2 points)": 0.5, "rms move of the atoms from their sites, Å": 0.15, "shortest and typical distance from an atom of the first element to the nearest of the second, Å": {"O–O": [2.35, 3.75], "O–Si": [1.68, 1.7], "O–Mo": [2.0, 2.03], "Si–Si": [3.59, 4.06], "Si–Mo": [2.48, 2.63], "Mo–Mo": [2.27, 2.43]}}, "the first cell": {"vectors, Å": [[0.001, -9.835, -9.825], [0.043, -9.877, 9.867], [-14.696, 0.034, -0.032]], "atoms, Å": [["O", -5.42, -13.56, 4.72], ["O", -11.76, -16.25, 1.7], ["O", -3.11, -7.78, -6.37], ["O", -3.8, -10.27, 4.23], ["O", -9.24, -11.04, -0.03], ["O", -1.08, -14.64, -0.65], ["O", -7.54, -11.03, -6.95], ["O", -11.5, -2.14, 1.26], ["O", -11.58, -11.48, 3.22], ["O", -9.34, -1.21, 0.29], ["O", -5.41, -6.11, 4.89], ["O", -1.47, -3.17, 2.8], ["Si", -7.28, -12.26, 2.5], ["Si", -9.73, -14.69, -0.03], ["Si", -7.32, -7.37, -2.48], ["Si", -9.8, -9.82, -4.88], ["Si", -7.33, -7.42, 2.41], ["Si", -9.92, -9.5, -0.03], ["Si", -7.33, -17.21, -2.43], ["Si", -9.78, -9.83, 4.97], ["Si", -7.36, -2.44, -2.44], ["Si", -9.83, -4.87, -4.87], ["Si", -7.23, -2.82, 2.4], ["Si", -9.77, -4.95, -0.03], ["Si", -7.3, -12.29, -2.48], ["Si", -9.81, -4.98, 4.89], ["Si", -7.38, -17.15, 2.45], ["Si", -9.86, -19.35, -0.06], ["Si", -2.34, -12.33, 2.47], ["Si", -4.84, -14.74, -0.03], ["Si", -2.41, -7.39, -2.48], ["Si", -4.9, -9.83, -4.9], ["Si", -2.41, -7.44, 2.43], ["Si", -4.84, -9.84, -0.08], ["Si", -2.43, -7.46, 7.32], ["Si", -5.18, -9.7, 5.08], ["Si", -2.44, -2.5, -2.44], ["Si", -4.71, -5.17, -4.85], ["Si", -2.72, -11.96, -7.5], ["Si", -4.87, -4.93, -0.05], ["Si", -2.42, -12.31, -2.49], ["Si", -4.68, -14.42, -4.92], ["Si", -2.23, -17.03, 2.15], ["Si", -4.85, -19.69, 0.02], ["Si", -12.35, -12.56, 2.18], ["Si", -14.39, -14.81, 0.27], ["Si", -12.22, -7.36, -2.44], ["Si", -14.62, -9.82, -4.89], ["Si", -12.24, -7.42, 2.43], ["Si", -14.65, -9.86, 0.0], ["Si", -12.23, -7.43, 7.28], ["Si", 0.03, -9.89, 4.92], ["Si", -12.25, -2.45, -2.4], ["Si", -14.68, -4.92, -4.91], ["Si", -12.39, -12.38, -7.16], ["Si", -14.67, -4.92, -0.04], ["Si", -12.21, -12.29, -2.47], ["Si", -14.64, -4.97, 4.82], ["Si", -12.39, -7.58, -7.12], ["Si", -0.04, -9.87, 9.86], ["Mo", -9.65, -12.45, 1.35], ["Mo", -9.67, -12.28, 3.77], ["Mo", -7.22, -11.04, -0.03], ["Mo", -7.28, -13.54, 0.0], ["Mo", -6.08, -14.77, 2.39], ["Mo", -8.49, -14.7, 2.52], ["Mo", -9.8, -7.35, -3.68], ["Mo", -9.77, -7.31, -1.26], ["Mo", -7.4, -6.11, -4.89], ["Mo", -7.35, -8.55, -4.9], ["Mo", -6.08, -9.83, -2.48], ["Mo", -8.52, -9.8, -2.54], ["Mo", -9.75, -7.31, 1.22], ["Mo", -9.8, -7.42, 3.68], ["Mo", -7.3, -6.17, -0.03], ["Mo", -7.28, -8.61, -0.04], ["Mo", -6.09, -9.81, 2.39], ["Mo", -8.53, -9.78, 2.51], ["Mo", -9.79, -7.4, 6.13], ["Mo", -9.76, -17.12, -1.27], ["Mo", -7.43, -6.13, 4.92], ["Mo", -7.43, -8.6, 4.92], ["Mo", -6.09, -9.87, 7.44], ["Mo", -8.55, -9.8, 7.37], ["Mo", -9.77, -12.3, 6.21], ["Mo", -9.78, -2.5, -1.29], ["Mo", -7.35, -11.07, 4.96], ["Mo", -7.42, -13.56, 5.03], ["Mo", -6.12, -4.95, -2.43], ["Mo", -8.56, -4.9, -2.45], ["Mo", -9.63, -2.88, 1.42], ["Mo", -9.77, -12.46, -6.12], ["Mo", -7.3, -1.18, -0.09], ["Mo", -7.28, -3.73, -0.02], ["Mo", -6.06, -5.04, 2.37], ["Mo", -8.52, -5.07, 2.46], ["Mo", -9.77, -12.31, -3.71], ["Mo", -9.79, -12.43, -1.37], ["Mo", -7.31, -11.07, -4.89], ["Mo", -7.35, -13.53, -4.89], ["Mo", -6.11, -14.73, -2.41], ["Mo", -8.56, -14.77, -2.48], ["Mo", -9.8, -17.06, 1.23], ["Mo", -9.8, -7.28, -6.09], ["Mo", -7.33, -15.97, 0.0], ["Mo", -7.31, -18.45, 0.0], ["Mo", -6.08, -9.67, -7.39], ["Mo", -8.74, -9.46, -7.33], ["Mo", -4.91, -12.28, 1.22], ["Mo", -4.7, -12.06, 3.58], ["Mo", -2.43, -11.05, -0.01], ["Mo", -2.53, -13.41, 0.05], ["Mo", -1.18, -14.76, 2.54], ["Mo", -3.66, -14.69, 2.42], ["Mo", -4.88, -7.45, -3.68], ["Mo", -4.86, -7.39, -1.29], ["Mo", -2.38, -6.2, -4.9], ["Mo", -2.32, -8.73, -4.73], ["Mo", -1.15, -9.88, -2.39], ["Mo", -3.6, -9.85, -2.45], ["Mo", -4.84, -7.41, 1.14], ["Mo", -4.87, -7.49, 3.52], ["Mo", -2.41, -6.18, -0.04], ["Mo", -2.38, -8.6, -0.06], ["Mo", -1.17, -9.88, 2.44], ["Mo", -3.62, -9.79, 2.24], ["Mo", -4.84, -7.5, 6.24], ["Mo", -4.88, -17.24, -1.2], ["Mo", -2.38, -6.24, 4.88], ["Mo", -2.37, -8.66, 4.9], ["Mo", -1.19, -9.9, 7.4], ["Mo", -3.63, -9.9, 7.41], ["Mo", -4.87, -12.29, 6.26], ["Mo", -4.9, -2.47, -1.24], ["Mo", -2.2, -11.24, 5.04], ["Mo", -2.32, -13.62, 4.98], ["Mo", -1.2, -4.95, -2.45], ["Mo", -3.66, -4.94, -2.48], ["Mo", -4.94, -2.46, 1.19], ["Mo", -4.85, -12.24, -6.15], ["Mo", -2.46, -1.25, -0.03], ["Mo", -2.48, -3.73, -0.06], ["Mo", -1.22, -5.14, 2.38], ["Mo", -3.67, -5.01, 2.39], ["Mo", -4.86, -12.23, -3.66], ["Mo", -4.87, -12.29, -1.23], ["Mo", -2.41, -11.07, -4.86], ["Mo", -2.33, -13.56, -4.94], ["Mo", -1.18, -14.82, -2.66], ["Mo", -3.66, -14.76, -2.5], ["Mo", -4.94, -17.16, 1.21], ["Mo", -5.09, -7.28, -6.22], ["Mo", -2.5, -16.05, -0.13], ["Mo", -2.44, -18.48, 0.0], ["Mo", -1.16, -9.83, -7.37], ["Mo", -3.71, -9.67, -7.39], ["Mo", 0.02, -12.31, 1.27], ["Mo", -14.64, -12.34, 3.75], ["Mo", -12.26, -11.07, -0.02], ["Mo", -12.19, -13.56, -0.13], ["Mo", -10.88, -14.65, 2.61], ["Mo", -13.42, -14.77, 2.61], ["Mo", -14.65, -7.38, -3.67], ["Mo", -14.66, -7.38, -1.26], ["Mo", -12.25, -6.13, -4.86], ["Mo", -12.23, -8.62, -4.82], ["Mo", -10.99, -9.82, -2.46], ["Mo", -13.43, -9.84, -2.44], ["Mo", -14.65, -7.42, 1.18], ["Mo", -14.66, -7.42, 3.63], ["Mo", -12.22, -6.13, -0.01], ["Mo", -12.26, -8.59, -0.02], ["Mo", -10.94, -9.71, 2.39], ["Mo", -13.46, -9.82, 2.45], ["Mo", 0.02, -7.45, 6.12], ["Mo", 0.02, -17.31, -1.28], ["Mo", -12.23, -6.18, 4.87], ["Mo", -12.23, -8.64, 4.9], ["Mo", -11.02, -9.83, 7.39], ["Mo", -13.5, -9.82, 7.35], ["Mo", -14.6, -12.35, 6.21], ["Mo", -0.04, -2.47, -1.21], ["Mo", -12.26, -11.1, 5.11], ["Mo", -12.2, -13.57, 5.06], ["Mo", -11.01, -4.9, -2.43], ["Mo", -13.47, -4.91, -2.45], ["Mo", -0.03, -2.55, 1.23], ["Mo", -14.59, -12.22, -6.01], ["Mo", -12.48, -1.09, -0.17], ["Mo", -12.26, -3.69, -0.02], ["Mo", -11.01, -5.05, 2.48], ["Mo", -13.44, -4.96, 2.42], ["Mo", -14.62, -12.27, -3.65], ["Mo", -14.65, -12.24, -1.23], ["Mo", -12.16, -11.05, -4.9], ["Mo", -12.21, -13.54, -4.9], ["Mo", -11.01, -14.79, -2.54], ["Mo", -13.45, -14.79, -2.6], ["Mo", -14.64, -17.25, 1.18], ["Mo", -14.69, -7.34, -6.15], ["Mo", -12.23, -16.02, -0.29], ["Mo", -12.27, -18.48, -0.03], ["Mo", -11.02, -9.66, -7.32], ["Mo", -13.52, -9.86, -7.39]]}, "notes_on_the_results": {"doubts": ["A relaxation stopped early, with forces of up to 0.54 eV/Å and pressures of up to 0.9 GPa."]}, "run_times": ["relaxations with the learned potential PET-MAD, and not DFT, 5 runs (57 to 204 atoms): 28 to 1,759 s each on 4 vCPUs (AMD EPYC, Intel Xeon).", "PBEsol relaxation, in VASP, 11 runs (192 to 204 atoms): 749 to 8,159 s each on 32 vCPUs (AMD EPYC, Intel Xeon).", "r²SCAN single point with optical matrix elements, in VASP, 6 runs (192 to 204 atoms): 1,531 to 3,871 s each on 32 vCPUs (AMD EPYC, Intel Xeon).", "PBEsol single point with optical matrix elements, in VASP, 6 runs (192 to 204 atoms): 1,075 to 2,680 s each on 32 vCPUs (AMD EPYC, Intel Xeon).", "LDA single point with optical matrix elements, in VASP, 6 runs (192 to 204 atoms): 1,205 to 2,805 s each on 32 vCPUs (AMD EPYC, Intel Xeon)."]}